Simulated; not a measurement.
{"step": "Ir(CH2CHCHCH2)(Cp)* → Ir(cyclo[CCHCHCHCH])(CH2CHCHCH2)* + H*", "covered_by": "H*, 10 in the cell, or 5.5 a nm²", "abbreviations": {"Cp": "cyclopentadienyl, C5H5"}, "face": "Ir(211)", "about": "Part of a network of reactions for the thermal atomic layer deposition of Ir on itself. The slab was cut from the crystal at rev-vdW-DF2's lattice (a = 3.859 Å), and is 8.5 Å thick, with its lowest 50% of atoms held. It has (111) terraces three atoms wide, between (100) steps. In rev-vdW-DF2's tests of this slab with Cl, CO and an adatom, a finer k-mesh than the energies' moved an energy of adsorption by up to 0.008 eV (0.4%), a wider cell (where the site was the same) by 0.009 eV (0.5%), and more held layers by 0.02 eV (1.2%), where the percentages are of those energies' mean size.", "method": "Plane-wave PAW DFT in our DFT code. rev-vdW-DF2 made the structures and vibrations, from starts that learned potentials proposed, and r²SCAN+rVV10, optB88-vdW and RPBE are single points on those structures. optB88-vdW is close kin to rev-vdW-DF2, so their agreement shows little. RPBE has no dispersion, so it binds large fragments too weakly, to the slab and to each other. A star marks what is adsorbed. Energies are electronic, with no zero-point energy unless they say so. PET-MAD ran with D3 dispersion. The slab is Ir120, with its lowest 60 atoms held, in a cell of 1.82 nm² by 27.5 Å, with a dipole correction. Its k-mesh is 2×2 shifted for structures and 2×2 shifted for energies, which are extrapolated from a Gaussian smearing of 0.2 eV. Each energy had a search for lower electronic states. rev-vdW-DF2's also tested for a magnet, and the other methods have spin only where it found one. In a bond or a structure the slab's atoms are marked (s) and the layer's (l), and z is from the slab's highest atom under the layer alone. Atoms count as bonded within 1.22 times the sum of their covalent radii plus 0.1 Å, and hollows of different stacking aren't told apart. Wavenumbers are with the slab held still, so by the reduced mass the stretch of a bond to one of its atoms is too low, by up to about half where that atom is much the lighter. The layer is held still too, so the stretch of a heavy atom's bond to one of its light atoms can be several times too low. The layer's copies are spectators, and whatever the equation names is added to them. Every structure has that same count, which stay whole on the slab but are arranged anew, and its energy is taken against the layer alone, as its own search arranged it, which needn't be the lowest way. What is added can squeeze the spectators into the rest of a small cell, which can cost more than on a wide face at this coverage. Only a metal atom that is added, bare or in a complex, may bond to spectators, and not if one of its ligands is their like. Any other bond to one counts as another species, and so as another step. Whether such a layer would form, or last at a process's temperature, isn't tested here. Each reactant and product is at its lowest found, in a cell of its own with the whole layer. But Ir(CH2CHCHCH2)(Cp)* was sought by landing the free molecule, so a lower form may lie behind a barrier. A path may pass through such a form, and the values still count from the given one.", "the_layer_alone_in_rev-vdW-DF2": {"copies_by_their_bonds": {"H to 2 Ir": 10}}, "search": "The learned potential PET-MAD began 18 scans and 40 guesses with the bonds half made, tried tops in 128 further arrangements of the spectators, and refined the lowest. A further search put DFT's top on the clean face among the spectators. DFT tried only the lowest few paths, and a lower one may exist. Moves between sites, of the spectators too, are taken to be faster than the step.", "known_errors": ["Against 15 barriers of small molecules on Ru, Rh, Ir and NiAl, derived from measurements (three are those of functionals that match molecular beams, one of them RPBE), the mean absolute error was 0.41 eV (46% of the mean size) in rev-vdW-DF2, 0.50 (55%) in r²SCAN+rVV10, 0.35 (39%) in optB88-vdW and 0.16 (18%) in RPBE. On average rev-vdW-DF2 put the 7 from the gas 0.56 eV (77%) too low, the 5 splittings on the surface 0.29 eV (31%) too low and the 3 recombinations 0.28 eV (22%) too high. In rev-vdW-DF2, 29 differences between them of over 0.2 eV (0.87 on average) were 58% off, and 86% had the right sign. So rev-vdW-DF2 missed our pass mark (0.2 eV and 25%, with differences under 50% off and 85% right in sign). RPBE met it. Trends between faces are barely tested. No measured case had a halogen, a precursor or a large ligand, or was on Mo or a silicide.", "In all 26 whole reactions that were checked against tabulated enthalpies (of metal halides, carbonyls and RuO₄), all four methods put the way from the gaseous precursor to the film too far uphill, by a mean 1.6 to 1.9 eV a molecule (47% to 57% of the mean size). Their spread doesn't show this error, and how it's shared among the steps is unknown.", "That check is of clean faces. Among spectators only two values were checked, water's binding among O on Ru and CO's barrier to burning among O on Rh (with 0.44 of a layer, against the measured 0.5), and the mean absolute error was 0.18 eV (20% of the mean size) in rev-vdW-DF2, 0.33 (37%) in r²SCAN+rVV10, 0.18 (21%) in optB88-vdW and 0.27 (30%) in RPBE. These are too few for a pass.", "A lower arrangement may exist. A fragment that is no step's reactant has seldom had such a start.", "Of 161 random states and tops on covered faces, a search twice as long from another seed found one lower by over 0.1 eV for 29 (18%), by 1.12 eV at most, and only a higher one for 25. It found one for 1 of the 2 that had none.", "In 14 random cases with no spin in the narrower cells, VASP's r²SCAN+rVV10 gave the saddles' heights over their two ends within 0.008 eV of this program's on average (1.0% of their mean size), and 0.04 eV at worst."], "outcome": "The top is a saddle that was converged on DFT's forces, with a negative curvature along its mode. DFT relaxations from its two sides gave the structures before and after it. Those could stop at 0.05 eV/Å, so either may be a shelf and no true minimum.", "top_above_the_reactants_eV": {"covered": {"rev-vdW-DF2": 0.64, "r²SCAN+rVV10": 0.53, "optB88-vdW": 0.87, "RPBE": 1.38, "range": "0.85 eV, 99% of their mean size (0.34 eV without RPBE)"}, "clean": {"r²SCAN+rVV10": 0.3, "optB88-vdW": 0.35, "RPBE": 0.35}}, "top_above_the_free_molecule_eV": {"covered": {"rev-vdW-DF2": -2.68, "r²SCAN+rVV10": -3.32, "optB88-vdW": -2.42, "RPBE": 0.2, "range": "3.52 eV, 163% of their mean size (0.90 eV without RPBE)", "signs": "differ, but only by RPBE's"}, "clean": {"rev-vdW-DF2": -4.16, "r²SCAN+rVV10": -4.81, "optB88-vdW": -3.95, "RPBE": -1.49}}, "rise_of_the_top_from_the_clean_face_eV": {"r²SCAN+rVV10": 1.49, "optB88-vdW": 1.52, "RPBE": 1.69, "signs": "agree"}, "entrance": "PET-MAD pressed the molecule through the layer onto the slab and lifted it off in several ways, and DFT relaxed only the highest point of the lowest one or two, with the height of its centre held and springs that keep its bonds from stretching far, which can raise it. A point whose layer then moved by over 0.8 Å is passed over, so the easiest way in may be lower. It lay 4.2 Å from the slab, and at -0.37 eV against the free molecule in rev-vdW-DF2. So no clear barrier over the gas was seen, but the potential may hide one further in.", "rates": {"about": "By transition-state theory, at kT/h over the highest in free energy of the top and the two sides, with no tunnelling, diffusion or count of equivalent paths. Where two fragments meet, a constant is per site, and is to be multiplied by both coverages. The adsorbate's atoms vibrate harmonically on a rigid slab, with imaginary modes and those under 50 cm⁻¹ raised to that, which understates the entropy of what is loosely bound. They leave out the layer's own vibrations and the entropy of its arrangements. The products apart have no energy here, so no rise to them is counted.", "°C": [200, 300, 400], "forward": {"rev-vdW-DF2_zero_point_change_to_the_top_eV": -0.21, "rev-vdW-DF2_prefactor_over_the_top_at_300_°C_per_s": "4.1e+11", "log10_rate_constant_per_s": {"rev-vdW-DF2": [7.0, 7.8, 8.4], "r²SCAN+rVV10": [8.1, 8.7, 9.2], "optB88-vdW": [4.5, 5.8, 6.7], "RPBE": [-1.0, 1.3, 2.8], "range": [9.1, 7.4, 6.4], "range_without_RPBE": [3.6, 2.9, 2.5]}}, "from_the_gas": {"about": "Of an ideal gas that is trapped at every collision, and then either leaves or takes this step, on 15 sites a nm². It assumes a free way to where the path begins, which may be a ready hole in the layer, so the real chance may be orders of magnitude lower.", "collisions_per_site_and_s_at_10_Pa": [4600.0, 4200.0, 3800.0], "log10_chance_per_collision_if_the_way_in_is_free": {"rev-vdW-DF2": [0.0, 0.0, 0.0], "r²SCAN+rVV10": [0.0, 0.0, 0.0], "optB88-vdW": [0.0, 0.0, 0.0], "RPBE": [-7.4, -7.2, -7.0], "range": [7.4, 7.2, 7.0], "range_without_RPBE": [0.0, 0.0, 0.0]}}}, "in_rev-vdW-DF2": {"apart": {"Ir(CH2CHCHCH2)(Cp)*": "Ir to 3 Ir; C to 1 Ir (×3)", "H*": "H to 2 Ir"}, "along_the_path": {"before": {"eV_against_the_top_on_the_structures_mesh": -0.45, "parting_C14–H15_Å": 1.1, "bonded": "Ir to 5 Ir; C to 1 Ir (×5)"}, "top": {"eV_against_the_top_on_the_structures_mesh": 0.0, "parting_C14–H15_Å": 1.51, "bonded": "Ir to 5 Ir; C to 1 Ir (×4); C to 2 Ir; H to 1 Ir"}, "after": {"eV_against_the_top_on_the_structures_mesh": -0.46, "parting_C14–H15_Å": 2.4, "bonded": "Ir to 5 Ir; C to 1 Ir (×4); C to 2 Ir; H to 1 Ir"}}, "at_the_top": {"bonds_to_the_slab_Å": {"Ir1–Ir(s)": [2.66, 2.67, 2.68, 2.74, 2.83], "C2–Ir(s)": [2.18], "C5–Ir(s)": [2.3], "C9–Ir(s)": [2.13], "C12–Ir(s)": [2.15], "C14–Ir(s)": [2.11, 2.16], "H15–Ir(s)": [1.67]}, "own_bonds_Å": {"C2–C5": 1.43, "Ir1–C7": 2.25, "C5–C7": 1.51, "C7–C9": 1.5, "C12–C14": 1.47, "Ir1–C16": 2.37, "C14–C16": 1.49, "Ir1–C18": 2.17, "C16–C18": 1.43, "Ir1–C20": 2.32, "C12–C20": 1.48, "C18–C20": 1.44}, "bader_charge_e": -0.16, "bader_charges_e": {"Ir1": 0.24, "C2": -0.1, "C5": -0.06, "C7": -0.08, "C9": -0.11, "C12": -0.08, "C14": -0.21, "C16": -0.05, "C18": -0.09, "C20": -0.09}, "work_function_eV": {"the_layer_alone": 5.71, "with_it": 4.7}, "wavenumbers_cm-1": "869i 89 106 123 136 146 188 199 222 255 285 303 320 371 424 435 459 534 576 588 594 669 733 755 769 773 791 797 811 832 876 913 932 936 955 971 985 1025 1038 1045 1067 1109 1110 1169 1225 1229 1252 1334 1340 1348 1400 1439 1881 2843 2915 3010 3023 3026 3080 3083 3091 3108 3121", "to_the_nearest_spectators_Å": ["H15–H(l) 2.08", "H11–H(l) 2.24", "C5–H(l) 2.59"]}}, "run_times": ["a search for a fragment's layers with the learned potential PET-MAD (163 atoms): 3,599 s on 16 vCPUs (AMD EPYC).", "anneals by molecular dynamics, and relaxations with a learned potential, and not DFT (130 atoms): 64 s on one shared H100.", "relaxations with a learned potential, and not DFT (130 atoms): 1 s on one shared H100.", "rev-vdW-DF2 relaxation of a slab in our DFT code, 4 runs (130 atoms): 131 to 173 s each on 16 vCPUs (AMD EPYC).", "rev-vdW-DF2 single point on a slab in our DFT code, with a search for lower electronic states, 4 runs (130 to 151 atoms): 123 to 670 s each on 16 vCPUs (AMD EPYC, Intel Xeon).", "a search for a fragment's poses with the learned potential PET-MAD (141 atoms): 1,799 s on 16 vCPUs (AMD EPYC).", "a search for a step's saddles with the learned potential PET-MAD, 3 runs (141 to 151 atoms): 632 to 3,980 s each on 16 vCPUs (AMD EPYC, Intel Xeon).", "a search for a fragment's poses among spectators with the learned potential PET-MAD (151 atoms): 2,023 s on 16 vCPUs (Intel Xeon).", "rev-vdW-DF2 search for a saddle and its ends in our DFT code, with the learned potential PET-MAD choosing the steps, 3 runs (151 atoms): 1,311 to 4,035 s each on 16 vCPUs (AMD EPYC, Intel Xeon).", "r²SCAN+rVV10 single point on a slab in our DFT code, with a search for lower electronic states, 2 runs (130 to 151 atoms): 235 to 326 s each on 16 vCPUs (AMD EPYC).", "optB88-vdW single point on a slab in our DFT code, with a search for lower electronic states, 2 runs (130 to 151 atoms): 80 to 120 s each on 16 vCPUs (AMD EPYC).", "RPBE single point on a slab in our DFT code, with a search for lower electronic states, 2 runs (130 to 151 atoms): 65 to 79 s each on 16 vCPUs (AMD EPYC).", "rev-vdW-DF2 force constants of an adsorbate by finite differences in our DFT code, 4 runs (151 atoms): 1,313 to 1,464 s each on 16 vCPUs (AMD EPYC)."]}